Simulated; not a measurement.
{"material": "amorphous Si₅₅Ca₂₀Zr₁₇B₈ oxide", "nominal_atomic_percent": {"B": 2.9, "Ca": 7.25, "O": 63.77, "Si": 19.93, "Zr": 6.16}, "how_its_cells_were_made": "The learned potential PET-MAD-S 1.6 cooled 6 melts of about 100 atoms (starting temperature 3800 to 4400 K) at 100 to 120 K/ps, with its pressure corrected to DFT's, to 45% of their starting temperature, and then to 300 K in a few ps. VASP, in r²SCAN+rVV10 without spin, then relaxed each glass's atoms and volume at 0 K. Springs kept the hot anions from pairing. So fast a quench leaves more disorder than a real glass has, and the composition may really crystallise or unmix.", "cells": 6, "density": {"method": "The volume that VASP's r²SCAN+rVV10 gave after the learned potential's quench.", "known_error": "It was 4% from the measured density (root mean square) in 45 oxide glasses and dense films.", "g_per_cm3": 2.94}, "thermal_conductivity": {"method": "Calculated by the harmonic theory of Allen and Feldman, in r²SCAN+rVV10 without spin, by our plane-wave PAW DFT code. That relaxed each cell's atoms again at its volume, to 0.003 eV/Å, and found its force constants by perturbation theory, at 500 eV and Γ. They were interpolated to 4×4×4 wavevectors, with the long-ranged forces of the Born charges. A mode's diffusivity sums its couplings to the others by the heat flux, and we gave that sum's delta function a Gaussian's standard deviation of 1.3 to 1.4 meV, which is four spacings of the lower half of the modes. The modes have Bose–Einstein statistics, and the structure is frozen at every temperature. Anharmonicity, the long free paths of sound waves, any electrons' heat and a film's interfaces are left out.", "known_error": "It usually reads low, and it failed its check on films. For about 55 bulk oxide glasses at room temperature, it gave a median 0.8 of the measured value, and 0.65 to 1.1 for eight in ten. About a quarter of those were measured as diffusivities, which we multiplied by our own heat capacities. For 19 oxide and nitride films the median was 0.8 too, but that range was 0.5 to 1.6, and it predicted the changes between one laboratory's films no better than assuming none. In–Zn and In–Ga–Zn oxides read 0.45 to 0.75, and no oxide of Hf or Zr could be checked. Other temperatures are nearly unchecked, and the cold values can be much lower still, as Si₃N₄'s was at 100 K.", "numerical_tests": "In tests on three to fourteen oxide cells each, other k-points, a higher cutoff or HSE06 moved the value at 300 K by under 2%. Twice the atoms moved Al₂O₃'s by 2%, and SiO₂'s by −1 ± 8%. VASP's force constants, with our own sum, agreed within 3% in two cells.", "cautions": ["Some of these results are doubtful; see the notes after them."], "at_300_k_w_per_m_k": 0.739, "its_standard_error_over_the_cells": 0.03, "by_cell_at_300_k_w_per_m_k": {"1": 0.667, "2": 0.661, "3": 0.73, "4": 0.821, "5": 0.754, "6": 0.803}, "thermal_diffusivity_at_300_k_mm2_per_s": 0.384, "by_temperature_w_per_m_k": {"100 K": 0.407, "150 K": 0.542, "200 K": 0.631, "250 K": 0.693, "300 K": 0.739, "400 K": 0.802, "500 K": 0.842, "600 K": 0.867}, "notes_on_the_results": {"cautions": ["In cells 1, 4 and 5, some interpolated modes away from Γ are imaginary, and are left out."]}}, "minimum_thermal_conductivity": {"method": "Cahill and Pohl's formula, for comparison, with the speeds of sound from Voigt's averages of VASP's r²SCAN+rVV10 elastic constants. For those a learned potential proposed how the ions follow a strain.", "known_error": "For about 75 oxides and nitrides, the value at 300 K was a median 1.0 times the measured one, and 0.7 to 1.6 for eight in ten. Such cells' Young's moduli average about a fifth under the measured ones, so the speeds are probably a tenth low.", "longitudinal_and_transverse_speeds_km_per_s": [5.3, 2.96], "at_300_k_w_per_m_k": 0.96, "at_high_temperature_w_per_m_k": 1.1}, "thermodynamics": {"method": "Our harmonic sums over the same r²SCAN+rVV10 modes of our DFT code, at constant volume.", "known_error": "They weren't checked against measurements. They leave out anharmonicity, expansion, the glass transition and the configurational entropy.", "heat_capacity_j_per_g_k": {"100 K": 0.254, "150 K": 0.389, "200 K": 0.497, "250 K": 0.584, "300 K": 0.654, "400 K": 0.758, "500 K": 0.826, "600 K": 0.872}, "vibrational_entropy_at_300_k_j_per_k_and_mole_of_atoms": 16.2, "zero_point_energy_mev_per_atom": 92.4}, "vibrations": {"method": "Our sums over the same harmonic r²SCAN+rVV10 modes and Allen–Feldman diffusivities of our DFT code, with the cells pooled. A participation ratio is 1 where all atoms share a mode's energy equally.", "known_error": "They weren't checked against measurements. In four cells of various glasses, VASP's wavenumbers agreed within about 5 cm⁻¹ (root mean square). So small a cell describes the lowest band poorly, and overstates a localised mode's participation ratio.", "columns": ["per cent of the modes", "their mean diffusivity in mm²/s", "per cent of the conductivity at 300 K", "their mean participation ratio at Γ", "per cent of the infrared intensity at Γ, by the Born charges of every cell"], "by_wavenumber_per_cm": {"0 to 100": [6.8, 0.824, 22.3, 0.35, 0.5], "100 to 200": [14.7, 0.538, 30.5, 0.39, 2.3], "200 to 300": [14.9, 0.377, 20.2, 0.41, 5.3], "300 to 400": [12.5, 0.275, 11.0, 0.4, 8.2], "400 to 500": [11.1, 0.256, 7.9, 0.38, 9.5], "500 to 600": [7.6, 0.176, 3.2, 0.29, 5.9], "600 to 700": [5.2, 0.124, 1.2, 0.2, 4.7], "700 to 800": [5.3, 0.127, 1.0, 0.18, 6.1], "800 to 900": [4.0, 0.088, 0.4, 0.13, 8.2], "900 to 1000": [6.5, 0.155, 0.9, 0.15, 18.4], "1000 to 1100": [6.5, 0.243, 1.1, 0.17, 17.9], "1100 to 1200": [3.0, 0.173, 0.3, 0.09, 5.6], "1200 to 1300": [0.6, 0.075, 0.0, 0.04, 1.5], "1300 to 1400": [0.5, 0.052, 0.0, 0.03, 1.9], "1400 to 1500": [0.8, 0.08, 0.0, 0.02, 3.7], "1500 to 1600": [0.1, 0.012, 0.0, 0.02, 0.2]}}, "dielectric_response": {"method": "Perturbation theory in r²SCAN+rVV10 by our DFT code, on a shifted 2×2×2 mesh, with the ions' part from the harmonic modes at Γ. One soft mode can dominate that part in a cell, so these are medians over every cell.", "known_error": "These weren't themselves checked against measurements. In 356 oxide cells both constants were a median 2% above those of a method in VASP, whose static constant erred by about 25% against measured oxides. That one was 1.6 to 1.8 times too high for five of nine films with much La or Zr, and only 0.4 to 0.6 of the four highest measured constants, those of Nb₂O₅, SrTa₂O₆, LaLuO₃ and a bismuth borate.", "electronic_dielectric_constant": 2.7, "static_dielectric_constant": 7.93, "mean_born_charges_e": {"B": 2.22, "Ca": 2.4, "O": -1.83, "Si": 3.27, "Zr": 4.53}}, "run_times": ["r²SCAN+rVV10 relaxation, perturbation theory with a field and Allen–Feldman sums in our DFT code, 6 runs (97 to 102 atoms): 394 to 683 s each on 16 vCPUs (AMD EPYC, Intel Xeon)."]}